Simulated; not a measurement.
{"formula": "Nb14VPt", "space_group": "P4/mmm", "property": "magnetic ground state among collinear orders", "method": {"name": "r²SCAN", "program": "dft", "known_error": "On metals of V to Ni other than oxides and halides in our tests, it told rightly whether a magnet has a net moment or is an antiferromagnet in 82 of 96, made strong magnets' net moments 14% too large on average, and gave moments to 13 of 22 that have no magnetic order. Its competing phases and elements may have used any of our builds. Put on one zero, their energies agreed within 0.13 meV per atom in nine of ten, but about one magnetic run in fifty ended in another state."}, "notes": ["The moments are spins alone, and a site's is that within a sphere whose radius is about 0.4 of its atom's shortest bond.", "A label such as Nb5 counts that element's sites, in the structure's order.", "The values with spin–orbit coupling rest on a further run, with no atom moved and the spins started along c. All the others leave it out.", "Plain r²SCAN's moments in the antiferromagnetic metals that we tested were about right where the measured ones are large, but 1 to 2 μB too high where those are about 2 μB or less. Plain r²SCAN also gives moments, small or large, to many metals that have no magnetic order."], "caution": "Some of these results are doubtful; see the notes after them.", "values": {"magnetic_order": "antiferromagnetic", "kind_of_order_is_decided_in_this_method": true, "net_moment_μB_per_formula_unit": 0.0, "site_moments_μB": {"Nb5": [0.09, -0.09], "V": [1.38, -1.38]}, "with_spin_orbit": {"sizes_of_spin_moments_μB": {"V": 1.32}}, "without_it_on_the_same_k_points": {"sizes_of_spin_moments_μB": {"V": 1.32}}, "list_of_orders": [{"order": "the ground state's order (spins opposed in all of the V–V pairs at 6.54 Å)", "energy_meV_per_magnetic_atom": -39}, {"order": "spins opposed in 2/3 of the V–V pairs at 6.54 Å (1.0 μB on V)", "energy_meV_per_magnetic_atom": -13.6}, {"order": "spins opposed in 1/3 of the V–V pairs at 6.54 Å (1.0 μB on V)", "energy_meV_per_magnetic_atom": -13.0}, {"order": "spins opposed in 1/3 of the V–V pairs at 6.54 Å (0.9 μB on V)", "energy_meV_per_magnetic_atom": -8.4}, {"order": "parallel spins (0.5 μB on V)", "energy_meV_per_magnetic_atom": 0}]}, "structure": {"cell": {"a": 6.542, "c": 6.545}, "sites": [["Nb", "1a", 0, 0, 0], ["Nb", "1c", 0.5, 0.5, 0], ["Nb", "2e", 0, 0.5, 0.5], ["Nb", "2f", 0, 0.5, 0], ["Nb", "8r", 0.248, 0.248, 0.2514], ["V", "1b", 0, 0, 0.5], ["Pt", "1d", 0.5, 0.5, 0.5]], "relaxed_in": "r²SCAN", "starting_structure": "a calculated one from the Alexandria database"}, "ground_state": {"method": "r²SCAN", "program": "dft", "energy_above_hull_meV_per_atom": 9}, "notes_on_the_results": {"notes": ["By their coarse meshes of k-points, the list's energies can be several meV off.", "Spins are opposed in all of the V–V pairs at 6.54 Å and in none at 9.25 Å. The spins form alternating (111) layers, 3.8 Å apart.", "This is the lowest state found from eight collinear starts. The list's distances and energies, per V, are from rougher runs with fewer k-points, on the structure relaxed from parallel spins. With the two compared states relaxed and with the full k-points, this state lies 51 meV per V below parallel spins. The list leaves out further states, from −0.2 up."]}}